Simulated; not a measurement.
{"material": "amorphous Hf₆₃Si₃₁Al₆ oxide", "family": "amorphous high-κ oxides", "design": {"base": "Hf", "second": "Si", "second_percent": 31, "third": "Al", "third_percent": 6, "fourth": null, "fourth_percent": 0, "nitrogen": 0}, "nominal_atomic_percent": {"Al": 2.02, "Hf": 21.21, "O": 66.33, "Si": 10.44}, "method": "One cell of this glass, which learned potentials quenched from the melt and DFT then relaxed. One cell's values scatter about the glass's. Springs kept the hot anions from pairing. So fast a quench leaves more disorder than a real glass has, and the composition may really crystallise or unmix. VASP then calculated the cells in r²SCAN+rVV10 at one k-point, without spin. A cell counts as relaxed if no force is over 0.15 eV/Å. A learned potential proposes how the ions follow a strain or a field, and directions in which it slides are pinned. That can leave one cell's modulus a fifth too high. The moduli are Voigt's averages, an upper bound. Neighbours are counted within 1.32 times the cation's usual distance to its three nearest anions, and their means are over the cations. The mean bond length averages each kind of bond's median. The formation energy is from the elements' crystals and molecules, whose runs had their own cutoff and k-meshes, with no correction. The electrons' responses are plain r²SCAN's. The spectrum is of independent electrons on a finer mesh, with the empty bands raised by HSE06's shift. Tauc's line is fitted where α is 30,000 to 200,000 per cm, and no gap is given where it ends well below the cells' lowest transitions. The index is at 633 nm, from ε∞ in a finite field, with that spectrum's dispersion.", "check_against_measurements": {"summary": "Against measurements on dense films and bulk glasses of oxides and oxynitrides, this method's mean error, and its root-mean-square error in a change, were: density 1% low and 5% (45 cases); Young's modulus 18% low and 21% (29 cases); index 1% high and 3% (34 cases); dielectric constant κ 3% low and 37% (76 cases); Tauc gap 13% low and 23% (31 cases, and 1 with no value). Over amorphous materials of all sorts, they were 1% high and 2% for 50 bond lengths, and 1% high and 13% for 53 coordination numbers. No formation energy or thermal conductivity was compared.", "properties": {"density": {"bar": "met", "least_change_taken_as_resolved": "12%"}, "Young's modulus": {"bar": "missed, with an error in a change of 21% (23% among films), against a bar of 11% and 64% for predicting no change", "least_change_taken_as_resolved": "26%"}, "refractive index": {"bar": "missed, with an error in a change of 4.1% among films, against a bar of 3.5% and 19% for predicting no change", "least_change_taken_as_resolved": "7%"}, "dielectric constant κ": {"bar": "missed, with an error in a change of 37% (45% among films), against a bar of 15% and 90% for predicting no change", "least_change_taken_as_resolved": "57%"}, "Tauc gap": {"bar": "missed, with an error in a change of 23%, against a bar of 9% and 39% for predicting no change", "least_change_taken_as_resolved": "26%"}, "mean bond length": {"bar": "missed, with an error in a change of 2.7% among films, against a bar of 2% and 22% for predicting no change", "least_change_taken_as_resolved": "4%"}, "mean coordination number": {"bar": "missed, with an error in a change of 13% (15% among films), against a bar of 10% and 69% for predicting no change", "least_change_taken_as_resolved": "17%"}}}, "atoms_in_the_cell": {"Al": 2, "Hf": 21, "O": 65, "Si": 10}, "density_g_per_cm3": 6.902, "youngs_modulus_gpa": 120.656, "mean_coordination": 5.455, "mean_bond_length_angstrom": 1.971, "formation_energy_ev_per_atom": -3.45, "static_dielectric_constant": 12.169, "refractive_index": 1.889, "tauc_gap_ev": 5.933, "bulk_modulus_gpa": 98.42, "shear_modulus_gpa": 46.561, "electronic_dielectric_constant": 3.484, "hse06_gap_between_levels_at_gamma_ev": 5.664, "failures": [], "structure_from_the_learned_potential": {"cubic_cell_side_angstrom": 10.741, "positions_angstrom": {"Al": [[4.757, 6.522, 2.895], [6.304, 5.284, 0.878]], "Hf": [[5.765, 2.096, 6.119], [5.87, 1.883, 0.437], [1.223, 4.246, 10.494], [8.226, 1.11, 2.885], [10.008, 4.414, 7.862], [8.396, 1.527, 8.18], [2.856, 0.74, 4.083], [3.095, 6.773, 0.098], [8.761, 6.538, 10.224], [9.784, 5.204, 4.736], [1.212, 6.624, 2.833], [4.633, 9.227, 5.769], [7.786, 10.283, 5.634], [8.04, 10.242, 0.026], [10.621, 1.903, 5.927], [3.096, 4.992, 8.087], [9.412, 8.661, 2.556], [2.503, 8.766, 8.463], [7.773, 7.06, 6.873], [0.725, 2.796, 2.719], [1.484, 10.088, 1.089]], "O": [[3.12, 4.832, 10.157], [6.518, 8.71, 5.706], [6.303, 5.446, 2.842], [2.207, 3.565, 1.534], [10.381, 3.356, 1.087], [2.356, 0.332, 8.661], [8.459, 9.877, 3.79], [3.014, 7.642, 2.154], [8.833, 8.141, 0.734], [1.707, 7.018, 4.686], [6.666, 2.932, 7.895], [5.927, 3.758, 4.993], [9.045, 3.106, 9.616], [6.22, 3.91, 10.33], [0.585, 9.053, 7.92], [10.284, 5.366, 9.767], [2.903, 2.715, 3.704], [6.565, 9.193, 10.156], [4.621, 0.542, 5.209], [4.24, 10.037, 7.694], [8.217, 4.988, 0.782], [6.288, 7.631, 8.022], [5.385, 8.284, 2.591], [8.966, 8.739, 6.527], [9.073, 7.714, 8.664], [1.309, 6.071, 0.885], [1.413, 0.855, 2.535], [4.732, 6.075, 1.075], [6.724, 0.383, 1.551], [3.474, 10.246, 1.711], [1.24, 4.196, 8.349], [6.686, 6.646, 10.409], [3.503, 5.193, 3.112], [1.7, 2.353, 10.105], [7.368, 1.174, 9.918], [9.909, 6.908, 3.476], [3.41, 9.44, 4.071], [9.629, 5.983, 6.645], [7.147, 1.24, 4.566], [0.055, 1.638, 8.097], [4.126, 2.034, 7.38], [8.963, 2.98, 6.899], [7.912, 2.559, 1.396], [1.562, 0.913, 5.464], [7.809, 5.303, 8.432], [7.456, 5.99, 5.203], [0.424, 0.179, 10.387], [3.043, 5.33, 6.164], [9.981, 1.899, 3.87], [9.346, 10.593, 1.604], [6.819, 0.609, 7.091], [8.37, 4.101, 3.881], [9.335, 0.478, 6.438], [2.373, 6.753, 8.714], [5.116, 5.013, 8.174], [0.196, 3.904, 5.846], [0.624, 8.7, 2.281], [3.182, 8.02, 6.58], [4.338, 7.974, 9.706], [9.015, 10.252, 8.859], [4.616, 1.12, 9.839], [2.065, 8.704, 10.47], [0.531, 4.727, 3.381], [4.824, 3.017, 1.814], [4.449, 7.094, 4.675]], "Si": [[6.451, 4.318, 8.701], [5.925, 7.866, 9.565], [8.862, 3.49, 0.462], [6.924, 4.769, 4.223], [3.52, 3.696, 2.51], [9.732, 9.059, 7.973], [3.95, 8.96, 2.569], [1.056, 1.173, 9.279], [3.949, 0.794, 8.399], [3.071, 6.754, 5.476]]}}, "structure_relaxed_by_dft": {"cubic_cell_side_angstrom": 10.722, "positions_angstrom": {"Al": [[4.741, 6.521, 2.877], [6.29, 5.273, 0.876]], "Hf": [[5.753, 2.089, 6.103], [5.873, 1.874, 0.436], [1.214, 4.228, 10.477], [8.218, 1.115, 2.895], [9.979, 4.42, 7.848], [8.377, 1.523, 8.167], [2.845, 0.74, 4.099], [3.079, 6.756, 0.091], [8.742, 6.538, 10.213], [9.753, 5.201, 4.725], [1.209, 6.613, 2.827], [4.621, 9.188, 5.741], [7.763, 10.266, 5.633], [8.05, 10.227, 0.037], [10.594, 1.906, 5.917], [3.091, 4.942, 8.075], [9.406, 8.655, 2.565], [2.512, 8.744, 8.45], [7.752, 7.053, 6.856], [0.733, 2.796, 2.716], [1.468, 10.076, 1.079]], "O": [[3.113, 4.813, 10.138], [6.511, 8.678, 5.682], [6.29, 5.438, 2.828], [2.214, 3.551, 1.532], [10.365, 3.343, 1.089], [2.35, 0.316, 8.658], [8.462, 9.882, 3.795], [3.014, 7.622, 2.151], [8.828, 8.143, 0.736], [1.689, 6.996, 4.687], [6.651, 2.931, 7.869], [5.896, 3.755, 4.973], [9.027, 3.11, 9.594], [6.224, 3.899, 10.309], [0.59, 9.035, 7.901], [10.264, 5.36, 9.755], [2.917, 2.708, 3.708], [6.568, 9.191, 10.132], [4.62, 0.523, 5.213], [4.235, 10.01, 7.675], [8.204, 4.985, 0.788], [6.267, 7.626, 8.005], [5.382, 8.272, 2.57], [8.944, 8.732, 6.512], [9.051, 7.69, 8.637], [1.302, 6.044, 0.892], [1.425, 0.842, 2.548], [4.718, 6.059, 1.066], [6.727, 0.378, 1.557], [3.474, 10.22, 1.639], [1.227, 4.171, 8.343], [6.673, 6.642, 10.395], [3.483, 5.198, 3.108], [1.705, 2.331, 10.101], [7.366, 1.179, 9.907], [9.879, 6.891, 3.46], [3.404, 9.438, 4.031], [9.604, 5.989, 6.625], [7.127, 1.253, 4.57], [0.051, 1.637, 8.079], [4.096, 2.04, 7.362], [8.938, 2.982, 6.883], [7.897, 2.549, 1.391], [1.557, 0.913, 5.483], [7.797, 5.299, 8.42], [7.447, 5.965, 5.188], [0.388, 0.174, 10.361], [3.048, 5.306, 6.156], [9.977, 1.895, 3.863], [9.358, 10.585, 1.617], [6.799, 0.61, 7.088], [8.351, 4.074, 3.857], [9.311, 0.482, 6.429], [2.393, 6.726, 8.697], [5.107, 5.02, 8.169], [0.186, 3.908, 5.844], [0.634, 8.681, 2.287], [3.161, 8.007, 6.565], [4.324, 7.981, 9.707], [8.996, 10.229, 8.841], [4.622, 1.115, 9.81], [2.03, 8.669, 10.453], [0.524, 4.714, 3.381], [4.843, 3.027, 1.824], [4.435, 7.092, 4.663]], "Si": [[6.442, 4.313, 8.684], [5.912, 7.866, 9.552], [8.846, 3.487, 0.463], [6.907, 4.753, 4.205], [3.524, 3.695, 2.513], [9.719, 9.036, 7.956], [3.948, 8.957, 2.528], [1.046, 1.164, 9.261], [3.939, 0.786, 8.378], [3.06, 6.733, 5.47]]}}, "run_times": ["melt and quench on the learned potential PET-MAD-S 1.6 (with VASP's single points, to correct its pressure), 6 runs (98 to 101 atoms): 4,834 to 5,392 s each on 4 vCPUs (AMD EPYC).", "r²SCAN+rVV10 relaxation in VASP, 6 runs (98 to 101 atoms): 400 to 547 s each on 16 vCPUs (AMD EPYC).", "r²SCAN response to a field in VASP, 4 runs (98 to 101 atoms): 1,226 to 2,034 s each on 16 vCPUs (AMD EPYC, Intel Xeon).", "r²SCAN response to a field in VASP (again, by damped steps, as the Born charges had missed their sum rule) (98 atoms): 2,363 s on 16 vCPUs (AMD EPYC).", "r²SCAN+rVV10 force constants in VASP, 4 runs (98 to 101 atoms): 669 to 955 s each on 16 vCPUs (AMD EPYC).", "r²SCAN+rVV10 elastic constants in VASP, 6 runs (98 to 101 atoms): 675 to 1,462 s each on 16 vCPUs (AMD EPYC, Intel Xeon).", "HSE06 levels in VASP, 4 runs (98 to 101 atoms): 233 to 296 s each on 16 vCPUs (AMD EPYC, Intel Xeon).", "r²SCAN optical spectrum in VASP, 4 runs (98 to 101 atoms): 383 to 879 s each on 16 vCPUs (AMD EPYC, Intel Xeon)."]}